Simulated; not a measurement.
{"formula": "V4O5F7", "space_group": "P1", "property": "Bader charges", "method": {"name": "r²SCAN+U (U = 1 eV on V), with Bader's analysis of the density", "program": "our DFT code", "known_error": "In our tests on over 100 crystals, our DFT code's and VASP's mean charges of an element differed by 0.01 e in the median, and by about 0.3 e at most, in perchlorates, where our DFT code's match a calculation with all the electrons."}, "notes": ["Sites are numbered by element in the order of the structure's list, and are given only where an element's atoms differ by 0.05 e or more.", "A Bader charge is not an oxidation state: in a salt it's usually smaller, and in an alloy it also counts how the atoms share the space.", "Our own script averages the atoms' charges, and gives any maximum of the density on a bond between two like atoms of a non-metal or metalloid to those atoms.", "The remaining notes are on the crystal's structure and ground state.", "In our tests on five chlorides and bromides, the gap in r²SCAN with a U was up to 1.5 eV too narrow. We have tested no fluoride, whose gap may be several eV too narrow.", "r²SCAN+U can choose the wrong magnetic order, or give one to a crystal that really has none.", "A U can give moments to a compound with one d electron that really has none, as it does the metal SrVO₃, and VO₂, whose ions really pair."], "values": {"mean_charges_e": {"V": 2.34, "O": -0.88, "F": -0.7}, "charges_of_unlike_sites_e": {"V1": 2.45, "V2": 2.3, "V3": 2.3, "V4": 2.29}, "mean_basin_volumes_Å3": {"V": 6.8, "O": 14.6, "F": 13.7}}, "structure": {"cell": {"a": 5.102, "b": 5.274, "c": 8.933, "alpha": 73.21, "beta": 89.77, "gamma": 61.08}, "sites": [["V", "1a", 0, 0, 0], ["V", "1a", 0.204, 0.5709, 0.7536], ["V", "1a", 0.5057, 0.0669, 0.4999], ["V", "1a", 0.7806, 0.517, 0.2591], ["O", "1a", 0.132, 0.2862, 0.3465], ["O", "1a", 0.1993, 0.8127, 0.8826], ["O", "1a", 0.621, 0.3055, 0.4121], ["O", "1a", 0.8428, 0.7996, 0.0864], ["O", "1a", 0.8479, 0.7929, 0.6689], ["F", "1a", 0.1609, 0.3019, 0.9322], ["F", "1a", 0.2918, 0.2708, 0.6457], ["F", "1a", 0.3179, 0.8217, 0.168], ["F", "1a", 0.3551, 0.7748, 0.5921], ["F", "1a", 0.6671, 0.3003, 0.8419], ["F", "1a", 0.6976, 0.7981, 0.3767], ["F", "1a", 0.7659, 0.3118, 0.1206]], "relaxed_in": "r²SCAN+U (U = 1 eV on V)", "starting_structure": "a calculated one from the Materials Project"}, "ground_state": {"method": "r²SCAN+U", "program": "our DFT code", "energy_above_hull_meV_per_atom": 5, "magnetic_order": "antiferromagnetic"}, "run_times": {"this_property": ["Our DFT code, r²SCAN+U single point with Bader charges (32 atoms, 128 k-points, spin-polarised): 2.0 min on 16 vCPUs (AMD EPYC)."]}}